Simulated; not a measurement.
{"formula": "ZnSe2O5", "space_group": "C2/c", "property": "surface energy and band edges", "of": {"face": "(1 1 -1)", "termination": "O, with Se at 0.31 Å beneath it as cut"}, "method": {"name": "r²SCAN on a slab, with HSE06 for the band edges that are marked so", "program": "dft", "known_error": "In our tests on ten faces, ionisation energies were on average 0.4 eV off in HSE06 and 0.8 in r²SCAN, and up to 1.1 and 1.7 too low (MgO), and seven faces' affinities 0.3 and 0.4 eV off on average, and up to 0.9 and 1.2; the surface energy is untested."}, "notes": ["The cut breaks 4.6 Zn–O (2.15 Å) bonds per nm², for the two new faces together.", "The slab is bare and stoichiometric. A learned potential (PET-OMat) chose its cut and starting positions, from which r²SCAN relaxed it, with its middle held. A reconstruction may have been missed.", "The remaining notes are on the crystal's structure and ground state.", "The gap in r²SCAN is typically 20 to 30% too narrow, by our tests."], "values": {"surface_energy_J_per_m2": 0.17, "ionisation_energy_eV": 6.41, "electron_affinity_eV": 2.93, "ionisation_energy_hse06_eV": 7.0, "electron_affinity_hse06_eV": 2.52, "gap_at_face_eV": 3.48, "tensile_surface_stress_averaged_over_directions_N_per_m": 0.4, "outer_atoms_move_out_from_slab_middle_A": {"O": -0.14}}, "structure": {"cell": {"a": 7.96, "b": 10.628, "c": 5.749, "beta": 118.08}, "sites": [["Zn", "4e", 0, 0.0795, 0.25], ["Se", "8f", 0.1524, 0.3566, 0.1242], ["O", "4e", 0, 0.4227, 0.25], ["O", "8f", 0.1481, 0.0663, 0.6627], ["O", "8f", 0.1908, 0.2091, 0.2336]], "relaxed_in": "r²SCAN", "starting_structure": "a guess, made by putting other elements into another crystal's structure, and relaxing or resizing it with learned potentials", "slab": {"atoms": 80, "thickness_A": 24.5, "surface_cell": {"a": 6.64, "b": 7.3, "gamma": 64.5}}}, "ground_state": {"method": "r²SCAN", "program": "dft", "energy_above_hull_meV_per_atom": 7, "magnetic_order": "none"}, "notes_on_the_results": {"notes": ["The remaining notes are on the crystal's structure and ground state.", "The crystal lies 7 meV per atom above another structure of this formula, one from the Materials Project in space group Pbcn."]}, "run_times": {"this_property": ["The learned potential PET-OMat, first guess at the structure, which DFT may not use (16 atoms): 12 s on 4 vCPUs (AMD EPYC).", "The learned potential PET-OMat, screening and relaxations of candidate slabs, 3 runs (at most 128 atoms): from 1.9 min (1 face) to 11 min (12 faces) on 16 vCPUs, summing to 15 min.", "r²SCAN relaxation in a fixed cell, 6 runs (9 k-points, cell with vacuum): from 13 s (32 atoms, 5 steps) to 77 s (80 atoms, 6 steps) on 16 vCPUs, summing to 3.4 min.", "r²SCAN single point, 5 runs (cell with vacuum): from 10 s (48 atoms, 16 k-points) to 28 s (80 atoms, 12 k-points) on 16 vCPUs (AMD EPYC), summing to 82 s.", "r²SCAN single point, 7 runs: from 11 s (32 atoms, 6 k-points, cell with vacuum) to 40 s (32 atoms, 12 k-points, cell with vacuum) on 4 vCPUs, summing to 3.0 min.", "r²SCAN single point with band energies, 3 runs (cell with vacuum): from 23 s (48 atoms, 16 k-points, bands at 29 k-points) to 91 s (80 atoms, 12 k-points, bands at 20 k-points) on 16 vCPUs, summing to 2.4 min.", "r²SCAN single point with band energies, 2 runs (16 atoms, bands at 1 k-point): 10 s (24 k-points) and 11 s (36 k-points) on 4 vCPUs (Intel Xeon).", "HSE06 single point with band energies (16 atoms, 24 k-points, bands at 3 k-points): 33 s on 16 vCPUs (Intel Xeon).", "HSE06 single point, 3 runs (cell with vacuum): from 31 s to 36 s (both of those: 32 atoms, 6 k-points) on 16 vCPUs, summing to 99 s.", "Together these used 6.7 vCPU-hours.", "These runs were for 3 cuts of its faces together."]}}